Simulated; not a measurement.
{"formula": "Li2CdGeCl6", "space_group": "R3", "property": "Bader charges", "method": {"name": "r²SCAN, with Bader's analysis of the density", "program": "our DFT code", "known_error": "In our tests on over 100 crystals, our DFT code's and VASP's mean charges of an element differed by 0.01 e in the median, and by about 0.3 e at most, in perchlorates, where our DFT code's match a calculation with all the electrons."}, "notes": ["A Bader charge is not an oxidation state: in a salt it's usually smaller, and in an alloy it also counts how the atoms share the space.", "Our own script averages the atoms' charges, and gives any maximum of the density on a bond between two like atoms of a non-metal or metalloid to those atoms.", "The remaining notes are on the crystal's structure and ground state.", "The gap of a halide in r²SCAN is typically 25 to 35% too narrow, by our tests."], "structure": {"cell": {"a": 6.529, "c": 17.929}, "sites": [["Li", "3a", 0, 0, 0], ["Li", "3a", 0, 0, 0.4966], ["Cd", "3a", 0, 0, 0.1943], ["Ge", "3a", 0, 0, 0.6921], ["Cl", "9b", 0.0123, 0.3207, 0.5956], ["Cl", "9b", 0.0143, 0.6494, 0.7629]], "relaxed_in": "r²SCAN", "starting_structure": "a calculated one from the Alexandria database"}, "values": {"mean_charges_e": {"Li": 0.92, "Cd": 1.24, "Ge": 1.21, "Cl": -0.71}, "mean_basin_volumes_Å3": {"Li": 3.8, "Cd": 16.2, "Ge": 16.6, "Cl": 30.0}}, "ground_state": {"method": "r²SCAN", "program": "our DFT code", "energy_above_hull_meV_per_atom": 46, "magnetic_order": "none"}, "run_times": {"this_property": ["Our DFT code, r²SCAN single point with Bader charges (10 atoms, 6×6×6 k-mesh): 21 s on 4 vCPUs (Intel Xeon)."]}}